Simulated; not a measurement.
{"formula": "SrPdSn4", "space_group": "Cmcm", "property": "Bader charges", "method": {"name": "r²SCAN, with Bader's analysis of the density", "program": "our DFT code", "known_error": "In our tests on over 100 crystals, our DFT code's and VASP's mean charges of an element differed by 0.01 e in the median, and by about 0.3 e at most, in perchlorates, where our DFT code's match a calculation with all the electrons."}, "notes": ["Sites are numbered by element in the order of the structure's list, and are given only where an element's atoms differ by 0.05 e or more.", "A Bader charge is not an oxidation state: in a salt it's usually smaller, and in an alloy it also counts how the atoms share the space.", "Our own script averages the atoms' charges, and gives any maximum of the density on a bond between two like atoms of a non-metal or metalloid to those atoms.", "Electrons between the atoms, as in an electride, count as an atom's unless the density has a maximum there.", "The values leave out spin–orbit coupling.", "The remaining notes are on the crystal's structure and ground state.", "r²SCAN puts grey tin, the reference for Sn, about 0.1 eV per atom too far below white tin, the metal (against the real difference in Mehl et al., arXiv:2010.07168). So a metal's formation energy can be about 0.1 eV too high for each Sn atom, as our fit to measured intermetallics also finds, with a wide scatter. That changes its energy above the hull only where elemental Sn is a competing phase."], "structure": {"cell": {"a": 4.575, "b": 18.353, "c": 7.408}, "sites": [["Sr", "4c", 0, 0.3793, 0.25], ["Pd", "4c", 0, 0.7112, 0.25], ["Sn", "4a", 0, 0, 0], ["Sn", "4c", 0, 0.565, 0.25], ["Sn", "8f", 0, 0.1887, 0.0405]], "relaxed_in": "r²SCAN", "starting_structure": "a calculated one from the Alexandria database"}, "values": {"mean_charges_e": {"Sr": 1.37, "Pd": -0.86, "Sn": -0.13}, "charges_of_unlike_sites_e": {"Sn1": -0.36, "Sn2": -0.06, "Sn3": -0.05}, "mean_basin_volumes_Å3": {"Sr": 20.2, "Pd": 21.8, "Sn": 28.4}}, "ground_state": {"method": "r²SCAN", "program": "our DFT code", "energy_above_hull_meV_per_atom": 66, "magnetic_order": "none"}, "run_times": {"this_property": ["Our DFT code, r²SCAN single point with Bader charges (12 atoms, 360 k-points): 20 s on 16 vCPUs (AMD EPYC)."]}}